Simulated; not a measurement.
{"material": "an amorphous solid of 54.8% PbO, 18.3% Bi₂O₃, 9.1% Al₂O₃, 17.8% SiO₂ by moles", "nominal_atomic_percent": {"Al": 6.09, "Bi": 12.17, "O": 57.53, "Pb": 18.27, "Si": 5.93}, "how_its_cells_were_made": "The learned potential PET-MAD-S 1.6 cooled 6 melts of about 99 atoms (starting temperature 3800 to 4300 K) at 83 to 94 K/ps, with its pressure corrected to DFT's, to 45% of their starting temperature, and then to 300 K in a few ps. VASP, in r²SCAN+rVV10 without spin, then relaxed each glass's atoms and volume at 0 K. Springs kept the hot anions from pairing. So fast a quench leaves more disorder than a real glass has, and the composition may really crystallise or unmix.", "cell": "Number 3 of 6. One cell's values scatter about the glass's.", "atoms_in_the_cell": {"Al": 6, "Bi": 12, "O": 57, "Pb": 18, "Si": 6}, "structure": {"method": "A learned potential's quench, last relaxed in r²SCAN+rVV10 by our DFT code.", "cubic_cell_side_angstrom": 12.044, "positions_angstrom": {"Al": [[10.89, 2.99, 0.54], [7.0, 1.31, 3.99], [0.54, 2.68, 6.35], [4.86, 3.09, 2.27], [1.71, 2.27, 1.92], [1.53, 7.89, 6.78]], "Bi": [[10.29, 6.8, 11.7], [2.43, 3.79, 8.41], [2.04, 4.86, 4.32], [11.26, 5.87, 7.85], [2.72, 7.13, 9.94], [9.39, 9.4, 8.6], [10.85, 10.27, 11.67], [4.0, 2.5, 11.43], [6.63, 11.58, 9.87], [1.06, 5.13, 0.58], [7.88, 2.0, 11.7], [6.37, 7.66, 7.73]], "O": [[1.41, 6.43, 2.23], [4.78, 7.47, 9.5], [5.63, 0.1, 7.94], [1.83, 0.63, 2.48], [3.23, 2.98, 1.43], [8.16, 0.05, 7.24], [9.5, 5.85, 6.71], [7.93, 3.81, 10.27], [2.91, 0.77, 11.46], [8.84, 0.78, 10.3], [7.04, 2.41, 7.47], [2.06, 6.79, 8.05], [6.26, 0.82, 5.49], [2.04, 11.54, 8.97], [0.49, 2.38, 0.67], [11.11, 4.66, 1.11], [11.84, 10.37, 9.71], [5.63, 4.29, 1.2], [6.07, 1.6, 10.33], [4.73, 10.97, 1.52], [2.11, 9.1, 9.96], [11.33, 8.58, 0.82], [0.24, 6.46, 11.15], [7.01, 11.87, 0.25], [5.02, 8.9, 6.67], [10.62, 7.91, 7.88], [8.76, 1.2, 4.03], [9.78, 3.38, 8.35], [1.15, 9.46, 7.51], [7.23, 8.81, 9.3], [4.71, 8.91, 3.96], [11.35, 3.79, 5.72], [2.72, 8.09, 5.52], [6.6, 6.71, 2.08], [12.01, 1.2, 5.6], [10.38, 3.2, 10.91], [0.2, 6.97, 6.07], [5.29, 1.56, 1.26], [4.07, 4.44, 3.47], [1.16, 3.37, 3.18], [10.38, 10.29, 6.05], [3.83, 2.24, 8.47], [8.1, 8.77, 6.83], [5.08, 6.72, 5.21], [6.17, 2.79, 3.49], [1.78, 10.1, 2.58], [9.82, 8.56, 10.6], [2.12, 3.42, 5.94], [6.65, 0.01, 2.86], [9.75, 1.85, 1.21], [9.86, 5.61, 9.78], [2.1, 3.33, 10.5], [5.02, 10.4, 10.58], [0.53, 11.32, 0.55], [11.56, 11.49, 3.06], [7.37, 5.28, 4.37], [0.8, 2.54, 8.08]], "Pb": [[4.53, 6.15, 1.7], [0.89, 1.29, 10.53], [9.05, 3.84, 6.09], [8.3, 10.67, 5.46], [0.27, 11.05, 5.37], [3.4, 0.36, 7.37], [3.13, 10.62, 11.84], [11.05, 2.35, 3.86], [6.98, 7.54, 4.05], [10.04, 1.06, 8.47], [9.3, 11.95, 2.27], [7.67, 4.69, 2.21], [5.98, 3.48, 8.99], [3.82, 10.91, 3.59], [6.0, 8.46, 11.11], [5.55, 4.36, 5.26], [0.34, 8.25, 2.82], [10.15, 7.83, 5.59]], "Si": [[1.25, 10.11, 8.99], [5.9, 0.05, 1.42], [0.87, 11.41, 2.14], [4.32, 8.17, 5.37], [9.49, 4.02, 9.83], [6.75, 0.88, 7.03]]}}, "density": {"method": "The volume that VASP's r²SCAN+rVV10 gave after the learned potential's quench.", "known_error": "It was 4% from the measured density (root mean square) in 45 oxide glasses and dense films.", "g_per_cm3": 7.11}, "thermal_conductivity": {"method": "Calculated by the harmonic theory of Allen and Feldman, in r²SCAN+rVV10 without spin, by our plane-wave PAW DFT code. That relaxed the cell's atoms again at its volume, to 0.003 eV/Å, and found its force constants by perturbation theory, at 500 eV and Γ. They were interpolated to 4×4×4 wavevectors, with the long-ranged forces of the Born charges. A mode's diffusivity sums its couplings to the others by the heat flux, and we gave that sum's delta function a Gaussian's standard deviation of 0.9 meV, which is four spacings of the lower half of the modes. The modes have Bose–Einstein statistics, and the structure is frozen at every temperature. Anharmonicity, the long free paths of sound waves, any electrons' heat and a film's interfaces are left out.", "known_error": "It usually reads low, and it failed its check on films. For about 55 bulk oxide glasses at room temperature, it gave a median 0.8 of the measured value, and 0.65 to 1.1 for eight in ten. About a quarter of those were measured as diffusivities, which we multiplied by our own heat capacities. For 19 oxide and nitride films the median was 0.8 too, but that range was 0.5 to 1.6, and it predicted the changes between one laboratory's films no better than assuming none. In–Zn and In–Ga–Zn oxides read 0.45 to 0.75, and no oxide of Hf or Zr could be checked. Other temperatures are nearly unchecked, and the cold values can be much lower still, as Si₃N₄'s was at 100 K.", "at_300_k_w_per_m_k": 0.354, "along_x_y_and_z_at_300_k_w_per_m_k": [0.382, 0.317, 0.363], "by_temperature_w_per_m_k": {"100 K": 0.205, "150 K": 0.264, "200 K": 0.306, "250 K": 0.334, "300 K": 0.354, "400 K": 0.378, "500 K": 0.391, "600 K": 0.399}}, "dielectric_response": {"method": "Perturbation theory in r²SCAN+rVV10 by our DFT code, on a shifted 2×2×2 mesh, with the ions' part from the harmonic modes at Γ. One soft mode can dominate that part in a cell.", "known_error": "These weren't themselves checked against measurements. In 356 oxide cells both constants were a median 2% above those of a method in VASP, whose static constant erred by about 25% against measured oxides. That one was 1.6 to 1.8 times too high for five of nine films with much La or Zr, and only 0.4 to 0.6 of the four highest measured constants, those of Nb₂O₅, SrTa₂O₆, LaLuO₃ and a bismuth borate.", "electronic_dielectric_constant": 4.39, "static_dielectric_constant": 14.6, "mean_born_charges_e": {"Al": 2.83, "Bi": 3.71, "O": -2.29, "Pb": 2.76, "Si": 3.24}}, "run_times": ["r²SCAN+rVV10 relaxation, perturbation theory with a field and Allen–Feldman sums in our DFT code (99 atoms): 874 s on 16 vCPUs (AMD EPYC)."]}